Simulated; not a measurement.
{"formula": "RbZr2(PO4)3", "space_group": "R-3c", "property": "point defect", "of": {"defect": "interstitial Rb"}, "method": {"name": "HSE06 supercell at one k-point, with the atoms held where r²SCAN left them after a search in PBEsol, and corrected for its size", "program": "VASP 6.6.1, with our DFT code for the band gap and the permittivities, and pydefect 0.10.1 for the correction"}, "notes": ["Charges from +1 to −1 were calculated, in a supercell of 108 atoms whose images lie 9.6 Å apart. There, at one mean-value k-point, away from Γ, VASP relaxed seven defect structures with PBEsol, and then, with r²SCAN, the best at each charge that the defect held. A relaxation stops, often at its first step in the second functional, once it is predicted to gain under 4 meV more in the first or 8 meV in the second, and that gain is counted. One that runs out of steps may have up to 50 meV left. The size correction (after Kumagai and Oba) uses a static permittivity of 9.5 to 9.7 by axis.", "Only its likeliest places were calculated, so a lower one may have been missed. Only the nearest neighbours are listed, so longer bonds may be left out.", "The remaining notes are on the crystal's structure and ground state.", "The gap in r²SCAN is typically 20 to 30% too narrow, by our tests."], "caution": "Some of these results are doubtful; see the notes after them.", "structure": {"cell": {"a": 8.707, "c": 24.529}, "sites": [["Rb", "6b", 0, 0, 0], ["Zr", "12c", 0, 0, 0.1511], ["P", "18e", 0.2848, 0, 0.25], ["O", "36f", 0.0262, 0.2017, 0.9004], ["O", "36f", 0.0548, 0.2143, 0.2009]], "relaxed_in": "r²SCAN", "starting_structure": "a calculated one from the Materials Cloud three-dimensional crystals database, as copied in the data set Massive Atomic Diversity"}, "values": {"host_band_gap_eV": 6.33, "stable_charges": [1, 0], "further_charges_may_be_stable": true, "transition_levels": [{"charges": "+1/0", "above_valence_band_eV": null, "below_conduction_band_eV": null}]}, "ground_state": {"method": "r²SCAN", "program": "our DFT code", "energy_above_hull_meV_per_atom": 0, "magnetic_order": "none"}, "notes_on_the_results": {"notes": ["VASP then ran HSE06 on two of the defect's structures and on the perfect cell, with the atoms held. Those are the states that were stable in r²SCAN or might become so, and the hybrid hasn't tested any other charge. The valence-band top is the perfect cell's highest level, moved by r²SCAN's step from its k-point to the true top, and the gap of 6.3 eV is HSE06's by our DFT code.", "As the Fermi level rises through the gap, the defect's charge goes from +1 to 0. (+1/0) isn't settled: at a charge of 0, the study in r²SCAN, with self-interaction taken out, traps its electron, and the hybrid binds it less than that study does, and by under 0.6 eV if at all, on a structure from that study. It isn't known whether the defect can turn negative.", "Counting from the valence-band top, the study from r²SCAN's energies, in the same gap, has (+1/0) at 5.04 eV. That study's energy at a charge of 0 isn't plain r²SCAN's, whose self-interaction tends to spread a carrier. The trapped electron's energy is taken from its orbital, as calculated in the same structure without that carrier.", "At a charge of +1, it has 7 O at 2.69 to 3.04 Å, 2 P at 3.03 to 3.24 Å and 1 Rb at 3.14 Å, and one Rb atom has moved 1.5 Å away from it.", "With self-interaction taken out, the study in r²SCAN traps an electron 1.29 eV from the conduction-band bottom, at a charge of 0. Methods can differ by half an eV or more on such a carrier, even on one structure.", "These further numbers aren't settled. A state at a charge of 0 isn't counted, since a carrier is bound less than in r²SCAN with its self-interaction taken out. If it is counted, then by HSE06's own states, at +1 and 0, (+1/0) lies 0.55 eV below the conduction-band bottom.", "No starting structure put a second electron into the first one's distortion, so a state with two may lie lower than any here, which would deepen its level or add one.", "HSE06 often makes so wide a gap too narrow, by a few tenths of an eV or, in the widest, by over 2 eV, so levels may lie further from one edge or both than is given, and one just inside the true gap may be missed."], "on_the_method": {"known_error": "This sort of defect wasn't checked systematically, but donors' levels deeper than 0.1 eV were 0.3 eV from measured ones on average, and anion vacancies' 0.5 eV."}}, "run_times": {"this_property": ["Our DFT code, r²SCAN single point (36 atoms, 25 k-points): 17 s on 4 vCPUs (Intel Xeon).", "Our DFT code, HSE06 single point with band energies (36 atoms, 16 k-points, bands at 2 k-points): 89 s on 16 vCPUs (AMD EPYC).", "Our DFT code, r²SCAN single point with band energies (36 atoms, 50 k-points, bands at 4 k-points): 13 s on 16 vCPUs (Intel Xeon).", "Our DFT code, r²SCAN DFPT Γ-point phonons, permittivity and Born charges with their ground state (36 atoms, 25 k-points, further k-points of its own for the field's response): 81 s on 16 vCPUs (AMD EPYC).", "pydefect, finite-size charge corrections, 16 runs: 2 to 6 s each on 4 vCPUs, summing to 51 s.", "Its runs, timed or not, include those on the perfect crystal, and the semilocal search for the defect's structures."]}}